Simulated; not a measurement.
{"formula": "Cd0.5Mg0.5CN2", "space_group": "R-3m", "property": "random alloy", "of": {"alloy": "Cd1-xMgxCN2", "x": 0.5}, "method": {"name": "r²SCAN on a special quasirandom cell of 120 atoms, at 0 K and without the entropy of mixing; the gap is HSE06's without spin–orbit coupling, self-consistent on one k-point, plus what a dense mesh adds in the end members, and with degenerate band edges averaged", "program": "The DFT code, and icet 4.0 for the arrangement", "known_error": "In our tests on crystals other than halides to which it gave 4 to 6 eV, HSE06 missed 14 measured band gaps by 0.4 eV on average, nearly always too narrow, and 28 edges of absorption by as much, either way."}, "notes": ["The distances are means over each shared site's 6 nearest atoms.", "The formation energy is relative to hcp Cd, hcp Mg, graphite and N₂ molecules.", "Coordinates of k are in the reciprocal axes of the conventional cell."], "values": {"band_gap_eV": 4.03, "band_gap_with_spin_orbit_eV": 4.03, "gap_type": null, "bowing_at_this_x_eV": null, "end_members_gaps_in_this_structure_eV": {"CdCN2": 3.63, "MgCN2": 5.08}, "mixing_energy_meV_per_atom": 7.9, "interaction_parameter_eV_per_shared_site": 0.126, "formation_energy_eV_per_atom": -0.379, "density_g_per_cm3": 3.75, "volume_Å3_per_atom": 12.01, "volume_above_vegards_law_percent": 0.1, "mean_nearest_neighbour_distances_Å": {"Cd–N": 2.36, "Mg–N": 2.22}}, "structure": {"cell": {"a": 3.407, "c": 14.343}, "sites": [[{"Cd": 0.5, "Mg": 0.5}, "3a", 0, 0, 0], ["C", "3b", 0, 0, 0.5], ["N", "6c", 0, 0, 0.4148]], "relaxed_in": "r²SCAN", "starting_structure": "one between the relaxed CdCN2 and MgCN2, both begun in the structure of CdCN2, which is a measured one from the Crystallography Open Database"}, "ground_state": {"method": "r²SCAN", "program": "dft", "energy_above_hull_meV_per_atom": 8}, "notes_on_the_results": {"notes": ["The valence top has only 24% of its weight at zone-boundary point k = (0, 0.5, 1), unlike an end member's, so the gap counts as neither direct nor indirect. It may be narrower in a larger cell.", "The bowing has no value, since a band edge is unlike the end members'. Taken as they stand, the gaps would give 3.16 eV.", "That figure is of the gap from zone-boundary point k = (0, 0.5, 1) to Γ, which is 3.69 eV in CdCN2 and 5.96 in MgCN2.", "The structure is the supercell's average, in CdCN2's symmetry, and the atoms lie up to 0.21 Å from its sites. A learned potential took the relaxation's first steps, and DFT finished it."]}, "run_times": {"this_property": ["r²SCAN single point, 2 runs (4 atoms): 4 s (864 k-points) and 5 s (196 k-points, spin-polarised) on 4 vCPUs.", "r²SCAN relaxation (4 atoms, 196 k-points, 5 steps): 5 s on 4 vCPUs (Intel Xeon 6975P-C).", "r²SCAN single point with band energies, 3 runs (4 atoms, 196 k-points): from 6 s (bands at 21 k-points) to 8 s (bands at 150 k-points) on 4 vCPUs (Intel Xeon), summing to 20 s.", "The learned potential PET-MAD, first guess at the structure, which DFT may not use (4 atoms): 13 s on 4 vCPUs (AMD EPYC).", "r²SCAN single point, 5 runs (4 atoms): from 6 s (196 k-points, spin-polarised) to 8 s (240 k-points) on 4 vCPUs (Intel Xeon), summing to 32 s.", "r²SCAN relaxation, 3 runs (4 atoms, 196 k-points): from 5 s (2 steps) to 8 s (6 steps) on 4 vCPUs (Intel Xeon), summing to 21 s.", "r²SCAN relaxation (120 atoms, 2×2×2 k-mesh, 5 steps): 87 s on 16 vCPUs (Intel Xeon).", "r²SCAN single point with band energies, 5 runs (4 atoms): from 4 s (196 k-points, bands at 39 k-points) to 7 s (196 k-points, bands at 150 k-points) on 4 vCPUs (Intel Xeon), summing to 24 s.", "r²SCAN single point with band energies (120 atoms, 1 k-point, bands at 11 k-points): 44 s on 16 vCPUs (Intel Xeon).", "The learned potential PET-MAD, relaxations of the shaken end members, with the choice of their supercell (120 atoms): 60 s on 4 vCPUs (AMD EPYC).", "HSE06 single point with band energies, 4 runs (4 atoms, bands at 5 k-points): from 4 s (196 k-points) to 11 s (30 k-points) on 16 vCPUs, summing to 26 s.", "icet and the learned potential PET-MAD, search for a special quasirandom structure, and its relaxation to start DFT from (120 atoms): 74 s on 4 vCPUs (AMD EPYC).", "r²SCAN+SOC single point with band energies, 2 runs (4 atoms, 30 k-points, bands at 5 k-points): 6 to 7 s each on 4 vCPUs (Intel Xeon).", "HSE06 single point with unfolded bands (120 atoms, 1 k-point, bands at 5 k-points): 31 min on 16 vCPUs (Intel Xeon).", "Together these used 9.2 vCPU-hours.", "Its runs, timed or not, include those on its pure end members."]}}